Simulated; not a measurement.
{"formula": "C13H11ClCuN3", "space_group": "Cmc2_1", "property": "orbital make-up of the electronic states", "method": {"name": "r²SCAN+rVV10, with Löwdin's projections of the states", "program": "our DFT code", "known_error": "In our tests on 61 crystals, our DFT code and VASP agreed within 0.05 eV on a centre and 1 point on a share nine times in ten, but another choice of orbitals often changes a share by 10 to 60% of itself, and typically moves a centre by 0.1 eV, or by 0.3 for an early metal's d and 0.7 for a metal's p."}, "notes": ["Our DFT code projects the states on free atoms' orbitals, made orthogonal by Löwdin's method, and our own script averages over energy, so counts and shares are approximate.", "A shell's centre is the mean energy of the middle 80% of its filled states, over all its element's atoms, and its marks are the means around their 10% and 90% points. Its count includes its share of the bonds, so a formally empty shell has one too.", "Energies are from the valence-band top, and states are counted down to −12 eV. A shell may have gaps between its marks, so its centre is a mean and needn't be a level. Weight in a distant band can pull a mark far out, and the centre too.", "The shares of the highest filled and the lowest empty state are means over any states that are degenerate with them. Those within 0.3 eV can differ, since a flatter band nearby can outweigh that state.", "The rest of the states lies in shells that aren't named, such as most elements' outer s, or in no orbital, as between the atoms. Most metals' empty p shells aren't projected on, so their neighbours' counts and shares take in part of that weight.", "The remaining notes are on the crystal's structure and ground state.", "r²SCAN binds monovalent Cu in halides too weakly against divalent Cu and the metal, by 0.3 to 0.5 eV for each Cu atom in our tests against measurement. So it makes the real CuCl, CuBr and CuI unstable, and halides with less Cu too stable.", "r²SCAN+rVV10 puts Cu's and Ag's filled d levels too high, so such a compound's gap is typically 0.6 to 1.1 eV too narrow, and can close."], "caution": "Some of these results are doubtful; see the notes after them.", "values": {"filled_shells": {"Cu 3d": {"electrons_per_atom": 9.7, "centre_eV": -0.91, "lower_mark_eV": -2.6, "upper_mark_eV": -0.3}, "C 2p": {"electrons_per_atom": 2.6, "centre_eV": -5.71, "lower_mark_eV": -9.8, "upper_mark_eV": -1.8}, "N 2p": {"electrons_per_atom": 3.8, "centre_eV": -5.87, "lower_mark_eV": -9.6, "upper_mark_eV": -1.2}, "H 1s": {"electrons_per_atom": 0.6, "centre_eV": -7.11, "lower_mark_eV": -10.3, "upper_mark_eV": -4.4}, "Cl 3p": {"electrons_per_atom": 5.6, "centre_eV": -3.53, "lower_mark_eV": -4.9, "upper_mark_eV": -1.7}}, "shares_within_0.3_eV_of_the_valence_band_top_percent": {"Cu 3d": 59, "Cl 3p": 13, "C 2p": 10, "N 2p": 8, "the rest": 11}, "shares_within_0.3_eV_of_the_conduction_band_bottom_percent": {"C 2p": 78, "N 2p": 17, "Cu 3d": 1, "the rest": 3}, "shares_of_the_highest_filled_state_percent": {"Cu 3d": 61, "Cl 3p": 19, "N 2p": 3, "C 2p": 1, "H 1s": 1, "the rest": 16}, "shares_of_the_lowest_empty_state_percent": {"C 2p": 78, "N 2p": 16, "Cu 3d": 2, "H 1s": 1, "the rest": 4}}, "structure": {"cell": {"a": 13.833, "b": 11.519, "c": 7.121}, "sites": [["Cu", "4a", 0, 0.1105, 0.0022], ["C", "4a", 0, 0.4906, 0.2332], ["C", "8b", 0.0852, 0.3202, 0.1176], ["C", "8b", 0.0874, 0.4351, 0.196], ["C", "8b", 0.1724, 0.263, 0.0785], ["C", "8b", 0.1789, 0.4867, 0.2321], ["C", "8b", 0.2371, 0.0699, 0.6915], ["C", "8b", 0.2392, 0.1837, 0.6115], ["N", "4a", 0, 0.2661, 0.0797], ["N", "8b", 0.1537, 0.2384, 0.5751], ["H", "4a", 0, 0.4219, 0.7903], ["H", "8b", 0.0964, 0.1861, 0.5489], ["H", "8b", 0.157, 0.3093, 0.4917], ["H", "8b", 0.1699, 0.1766, 0.0172], ["H", "8b", 0.1676, 0.0297, 0.7197], ["H", "8b", 0.1805, 0.4268, 0.7925], ["Cl", "4a", 0, 0.054, 0.3749]], "relaxed_in": "r²SCAN+rVV10", "starting_structure": "a measured one from the Crystallography Open Database"}, "ground_state": {"method": "r²SCAN+rVV10", "program": "our DFT code", "energy_above_hull_meV_per_atom": 166, "magnetic_order": "none"}, "notes_on_the_results": {"notes": ["What a shell has below the lowest energy that is counted, as in the 2s bands of N, O and F, is left out, so its count can be short. That limit may run through a band here, so the marks and centres of H 1s may depend on it.", "The remaining notes are on the crystal's structure and ground state.", "Its volume ends 5% smaller than in the measured structure from which it began. The calculation leaves out thermal and zero-point expansion."]}, "run_times": {"this_property": ["Our DFT code, r²SCAN+rVV10 single point with density of states (58 atoms, 36 k-points, 392-point k-mesh for the density of states): 2.7 min on 16 vCPUs (AMD EPYC)."]}}